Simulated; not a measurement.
{"formula": "CrF2", "space_group": "P2_1/c", "property": "relaxed structure and ground state", "method": {"name": "RPBE", "program": "dft", "in_general": "The crystal is relaxed with density functional theory in a plane-wave PAW code, using RPBE, a GGA functional, with spin. DFT starts from a learned potential's guess (PET-MAD or PET-OMat) where that lies near the starting structure, and from the starting structure too where the guess goes far. A few collinear magnetic orders are tried wherever a moment survives, and the relaxation keeps the starting symmetry unless such an order lowers it. All this is at 0 K, for perfectly ordered crystals, without zero-point energy, spin–orbit coupling, a Hubbard U or long-range dispersion forces."}, "values": {"volume_Å3_per_atom": 15.71, "density_g_per_cm3": 3.17, "formation_energy_eV_per_atom": -2.213, "band_gap_eV": 1.82, "least_direct_gap_eV": 1.88, "magnetic_order": "antiferromagnetic", "net_spin_moment_μB_per_formula_unit": 0.0, "largest_atomic_spin_moment_μB": 3.03}, "structure": {"cell": {"a": 3.997, "b": 4.813, "c": 5.575, "beta": 118.47}, "sites": [["Cr", "2a", 0, 0, 0], ["F", "4e", 0.2039, 0.2102, 0.79]], "relaxed_in": "RPBE", "starting_structure": "a measured one from the Crystallography Open Database", "before_relaxation": {"space_group": "P2_1/c", "cell": {"a": 3.505, "b": 4.718, "c": 5.561, "beta": 122.27}, "sites": [["Cr", "2a", 0, 0, 0], ["F", "4e", 0.253, 0.203, 0.797]]}}, "measured": ["Measured at an unlisted temperature: a = 3.505 Å, b = 4.718 Å, c = 5.561 Å and β = 122.27° (Wyckoff, Crystal Structures, volume 1, 1963; COD 9009095). The relaxed volume is 21.2% larger. In the measured cell, the relaxed fractional coordinates put every atom within 0.16 Å of its measured place."], "notes_on_the_results": {"notes": ["Relaxed CrF₂: space group P2_1/c, 6 atoms in the primitive cell, 15.71 Å³ per atom, 3.17 g/cm³", "Neighbours: Cr has 4 F at 1.99 Å [CrF₄ square]. F has 2 Cr at 1.99 Å (135° apart). The shortest Cr–Cr distance is 3.68 Å.", "The strongest bonds, judged by their lengths, form layers, and the shortest contact between those is Cr–F at 2.99 Å.", "Formation energy: −2.213 eV per atom, from antiferromagnetic bcc Cr (space group Im-3m) and F₂ molecules.", "Magnetism: antiferromagnetic, with no net moment. Spins are opposed in all of the Cr–Cr pairs at 3.68 Å and in none at 4.00 Å. The spins form alternating (001) layers, 2.5 Å apart. The moments within atomic spheres, whose radii are about 0.4 of each atom's shortest bond and so grow with it, are Cr ±3.03 μB.", "This is the lowest state found from 15 collinear starts. On the structure relaxed from parallel spins, rougher runs with fewer k-points give the states these energies in meV per Cr, by the share of Cr–Cr pairs that are opposed: this order (all at 3.69 Å, none at 3.89 Å and none at 4.81 Å), −3.3; half at 3.69 Å, none at 3.89 Å and all at 4.81 Å, −2.0; all at 3.69 Å, all at 3.89 Å and none at 4.81 Å, −1.9; half at 3.69 Å, none at 3.89 Å and none at 4.81 Å, −1.5; parallel, 0. With each relaxed and with the full k-points, this state lies 5.1 meV per Cr below parallel spins. The list leaves out further states, from +0.7 up.", "Band gap (RPBE): 1.82 eV, indirect, from the zone-boundary point k = (0, 0, 0.5) to Γ. The least direct gap is 1.88 eV, at a point near k = (0.11, 0.41, −0.47). Here k is in the reciprocal axes of the conventional cell."]}, "run_times": {"this_calculation": ["RPBE single point, 23 runs (spin-polarised): from 4 s (6 atoms, 72 k-points, light settings) to 18 s (12 atoms, 30 k-points, light settings) on 4 vCPUs, summing to 3.1 min.", "RPBE relaxation, 3 runs (6 atoms, spin-polarised): from 9 s (192 k-points, 2 steps) to 20 s (210 k-points, 10 steps) on 4 vCPUs (AMD EPYC), summing to 42 s.", "RPBE relaxation, 2 runs (6 atoms, 384 k-points, spin-polarised, 2 steps): 3 to 5 s each on 16 vCPUs (AMD EPYC).", "RPBE single point with band energies, 2 runs (6 atoms, 384 k-points, spin-polarised): 5 s (bands at 104 k-points) and 6 s (bands at 329 k-points) on 16 vCPUs (AMD EPYC).", "RPBE single point with band energies (6 atoms, 384 k-points, bands at 45 k-points, spin-polarised): 13 s on 4 vCPUs (AMD EPYC).", "Together these used 21 vCPU-minutes."]}}